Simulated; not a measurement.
{"formula": "LaFeC", "space_group": "C2/m", "property": "orbital make-up of the electronic states", "method": {"name": "r²SCAN, with Löwdin's projections of the states", "program": "our DFT code", "known_error": "In our tests on 61 crystals, our DFT code and VASP agreed within 0.05 eV on a centre and 1 point on a share nine times in ten, but another choice of orbitals often changes a share by 10 to 60% of itself, and typically moves a centre by 0.1 eV, or by 0.3 for an early metal's d and 0.7 for a metal's p."}, "notes": ["Our DFT code projects the states on free atoms' orbitals, made orthogonal by Löwdin's method, and our own script averages over energy, so counts and shares are approximate.", "A shell's centre is the mean energy of the middle 80% of its filled states, over all its element's atoms, and its marks are the means around their 10% and 90% points. Its count includes its share of the bonds, so a formally empty shell has one too.", "Energies are from the Fermi level, and states are counted down to −12 eV, or −17 for La 5d and C 2p. A shell may have gaps between its marks, so its centre is a mean and needn't be a level. Weight in a distant band can pull a mark far out, and the centre too.", "Densities of states are of both spins, and are converged to about 5%, except beside narrow peaks and in dips. Those at the Fermi level are averaged over about 0.1 eV, so beside a steep edge they take in its tail.", "The rest of the states lies in shells that aren't named, such as most elements' outer s, or in no orbital, as between the atoms. Most metals' empty p shells aren't projected on, so their neighbours' counts and shares take in part of that weight.", "The d shell of La is wide enough to take in part of the neighbours' states, so its weight in the filled states and at the Fermi level can be too high.", "The f shell of La is empty in the free atom, so its count is mixed in from other states, and its weight in the filled states and at the Fermi level depends much on the projection.", "The remaining notes are on the crystal's structure and ground state.", "r²SCAN puts the magnetic metals Cr, Fe and Co too low in energy beside many of their compounds, so one that has been made can seem unstable, most of all where that element is among its competing phases.", "r²SCAN can give a metal moments that are too large, or that the real one lacks, and can choose the wrong order."], "values": {"filled_shells": {"La 5d": {"electrons_per_atom": 2.2, "centre_eV": -2.31, "lower_mark_eV": null, "upper_mark_eV": -0.4}, "La 4f": {"electrons_per_atom": 0.2, "centre_eV": -1.97, "lower_mark_eV": -5.4, "upper_mark_eV": -0.3}, "Fe 3d": {"electrons_per_atom": 6.7, "centre_eV": -2.74, "lower_mark_eV": -5.1, "upper_mark_eV": -0.9}, "C 2p": {"electrons_per_atom": 3.3, "centre_eV": -3.97, "lower_mark_eV": -5.8, "upper_mark_eV": -1.9}}, "states_at_the_fermi_level_per_eV_per_atom": 0.57, "mean_states_per_eV_per_atom_in_ranges_from_the_fermi_level": {"−1.5 to 0 eV": 0.61, "−0.3 to 0 eV": 0.53, "0 to 0.3 eV": 0.72, "0 to 1.5 eV": 0.99}, "shares_at_the_fermi_level_percent": {"La 5d": 43, "Fe 3d": 36, "C 2p": 6, "La 4f": 5, "the rest": 10}, "states_at_the_fermi_level_per_eV_per_atom_of_its_element": {"La 5d": 0.73, "La 4f": 0.084, "Fe 3d": 0.62, "C 2p": 0.11}}, "structure": {"cell": {"a": 11.469, "b": 5.261, "c": 3.707, "beta": 109.2}, "sites": [["La", "4i", 0.1552, 0, 0.3944], ["Fe", "4i", 0.4253, 0, 0.1759], ["C", "4i", 0.3989, 0, 0.6464]], "relaxed_in": "r²SCAN", "starting_structure": "a calculated one from the Alexandria database"}, "ground_state": {"method": "r²SCAN", "program": "our DFT code", "energy_above_hull_meV_per_atom": 87, "magnetic_order": "antiferromagnetic"}, "notes_on_the_results": {"notes": ["Part of La 5d lies far down, among the s bands, which pull its lower mark down to −7.5 eV, so that isn't given as a value.", "Within 1.5 eV of the Fermi level the density of states, per eV and atom and averaged over about 0.1 eV, is highest (1.55) at +1.40 eV. Within 1.5 eV of the Fermi level it is lowest (0.32) at −0.70 eV."]}, "run_times": {"this_property": ["Our DFT code, r²SCAN single point with density of states (12 atoms, 320 k-points, 1,960-point k-mesh for the density of states, spin-polarised): 73 s on 16 vCPUs (AMD EPYC)."]}}